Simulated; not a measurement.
{"formula": "BaSn2S5", "space_group": "Pccn", "property": "an insulator's quasiparticle gap, as photoemission measures it", "method": {"name": "G₀W₀, starting from the crystal as relaxed in r²SCAN+rVV10", "program": "dft", "settings": {"start": "HSE06"}, "as_run": ["G₀W₀ from HSE06, by the DFT code, on the structure that r²SCAN+rVV10 relaxed in the DFT code, with the screening's full dependence on frequency and without spin–orbit coupling or phonons."], "by_quantity": ["band gap, least direct gap: G₀W₀ from HSE06"], "in_general": "One step of many-body perturbation theory corrects a starting functional's band edges for screened exchange and correlation. Excitons, phonons and spin–orbit coupling, which usually lower absorption edges, are left out. Started from r²SCAN it averaged 0.1 eV above 24 simple solids' measured gaps, and started from HSE06 0.3, scattering by 0.2. From r²SCAN, shallow filled d levels left gaps too narrow, by 1.4 eV in CuCl and 0.5 in ZnO, probably partly because our basis is incomplete. The DFT code calculates the quasiparticle levels. Our own scripts extrapolate them in plane waves and k-points, interpolate the corrections onto the crystal's denser bands, and for heavy atoms may estimate spin–orbit coupling from its effect in r²SCAN."}, "notes": ["G₀W₀ from HSE06, by the DFT code, on the structure that r²SCAN+rVV10 relaxed in the DFT code, with the screening's full dependence on frequency and without spin–orbit coupling or phonons."], "caution": "Some of these results are doubtful; see the notes after them.", "values": {"band_gap_by_G₀W₀_from_HSE06_in_eV": 2.94, "least_direct_gap_by_G₀W₀_from_HSE06_in_eV": 3.04, "excess_of_the_least_direct_gap_over_the_band_gap_by_G₀W₀_from_HSE06_in_eV": 0.09}, "structure": {"cell": {"a": 6.673, "b": 10.693, "c": 11.352}, "sites": [["Ba", "4c", 0.25, 0.25, 0.1979], ["Sn", "8e", 0.2463, 0.5597, 0.4716], ["S", "4d", 0.25, 0.75, 0.3438], ["S", "8e", 0.0499, 0.5287, 0.6505], ["S", "8e", 0.0708, 0.1357, 0.4364]], "relaxed_in": "r²SCAN+rVV10", "starting_structure": "a measured one from the Crystallography Open Database"}, "notes_on_the_results": {"notes": ["Band gap by G₀W₀: 2.94 eV, indirect, from a point near k = (0, 0, 0.39) to Γ. At their nearest, the two edges' k-points lie 0.22 Å⁻¹ apart. The least direct gap is 3.04 eV, at Γ. Here k is in the reciprocal axes of the conventional cell.", "In HSE06, G₀W₀'s two edge states lie 2.48 eV apart. With bare exact exchange in place of HSE06's exchange and correlation they would lie 8.1 eV apart, so screening takes back 5.1 eV. The quasiparticles' weights Z are 0.78 at the top and 0.80 at the bottom.", "Convergence: 8 k-points, with the screening and the empty bands cut off at 100 eV, give an unconverged 2.93 eV. Extrapolating the mesh, from 4 and 8 points, changes that by 0.00 eV. Extrapolating the basis, by runs with harder PAW files and cutoffs of up to 260 eV on a coarser mesh, from r²SCAN, and by a remainder that is fitted to higher cutoffs in small cells, changes it by +0.02 eV. An edge lies between the mesh's points, where the correction is interpolated. The numerical error is about ±0.06 eV, mostly from the basis.", "Spin–orbit coupling changes r²SCAN's gap by under 0.02 eV."], "on_the_method": {"caveats": ["An edge lies between the mesh's points, where the correction is interpolated. The numerical error is about ±0.06 eV, mostly from the basis."], "uncertainty_of_the_calculation": {"band gap": "0.06 eV"}}}, "run_times": {"this_calculation": ["G₀W₀@HSE06 quasiparticle energies with their ground state (32 atoms, 4 k-points, 1,975 bands, 100 eV screening cutoff): 2.4 min on 16 vCPUs (AMD EPYC).", "G₀W₀@HSE06 quasiparticle energies with their ground state (32 atoms, 8 k-points, 1,975 bands, 100 eV screening cutoff): 97 s on 60 vCPUs (AMD EPYC).", "G₀W₀@r²SCAN quasiparticle energies with their ground state (32 atoms, 2 k-points, 1,975 bands, 100 eV screening cutoff): 2.1 min on 4 vCPUs (Intel Xeon).", "G₀W₀@r²SCAN quasiparticle energies with their ground state (32 atoms, 2 k-points, 2,147 bands, 105 eV screening cutoff): 48 s on 16 vCPUs (AMD EPYC).", "G₀W₀@r²SCAN quasiparticle energies with their ground state, 2 runs (32 atoms, 2 k-points): 63 s (4,066 bands, 165 eV screening cutoff) and 4.7 min (7,879 bands, 260 eV screening cutoff) on 60 vCPUs (AMD EPYC).", "r²SCAN+rVV10 single point with band energies (32 atoms, 12 k-points, bands at 1 k-point): 14 s on 4 vCPUs (AMD EPYC).", "r²SCAN single point (32 atoms, 12 k-points): 22 s on 4 vCPUs (AMD EPYC).", "r²SCAN single point (32 atoms, 54 k-points): 13 s on 16 vCPUs (AMD EPYC).", "r²SCAN single point with band energies, 3 runs (32 atoms, 12 k-points): from 9 s (bands at 7 k-points) to 22 s (bands at 48 k-points) on 16 vCPUs (AMD EPYC), summing to 45 s.", "r²SCAN single point with band energies (32 atoms, 12 k-points, bands at 2 k-points): 14 s on 4 vCPUs (AMD EPYC).", "r²SCAN+SOC single point with band energies (32 atoms, 12 k-points, with a search for the band edges over many further k-points): 59 s on 16 vCPUs (Intel Xeon).", "Together these used 9.0 vCPU-hours."]}}